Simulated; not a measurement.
{"title": "A matched pair for the selective deposition of HfO₂: HfI₄, with BuSH as the inhibitor, on Cu(111) and on SiO₂", "precursor": "HfI₄ [hafnium tetraiodide]", "inhibitor": "BuSH [butanethiol]", "co-reactant": "H₂O [water]", "series": ["Selective deposition: each precursor, after BuSH [butanethiol], on two surfaces. The first is bare Cu(111), and the second is amorphous SiO₂ with 4.1 OH per nm²", "Selective deposition: HfI₄ [hafnium tetraiodide], after each inhibitor, on two surfaces. The first is bare Cu(111), and the second is amorphous SiO₂ with 4.1 OH per nm²"], "method": "Plane-wave PAW DFT, on periodic slabs. Learned potentials quenched any glass and proposed the poses and paths, and r²SCAN+rVV10 refined the lowest, so it gives the structures, bond lengths and charges. The other functionals' energies are single points on those structures, with hybrids only where the slab has a gap. A lower pose or path may exist, and only a few sorts of first reaction were searched. On a layer those were up to three sorts at what is left of the surface, and one attack on the inhibitor.", "known_errors": "Such calculations failed our test of whether they predict a measured selectivity. A kinetic rule, which we fixed beforehand, turned their energies into a call of growth on one surface, on the other, or with no selectivity. It was right for 22 of 50 published cases (44%), where always saying “no selectivity” is right for 25. Of the 25 selective cases it got 6 and had 3 backwards, and it called 9 of the other 25 selective. Where all the functionals agreed it was right for 19 of 38. On 24 further cases it got 11, as does that same guess. This tests the slabs, the energies and that rule together, and says nothing of any one energy's accuracy. The simpler comparisons of rates that are given here weren't tested themselves, and neither they nor the methods' agreement should be read as a forecast of whether or where a film grows. Each surface is one small, ideal patch, which is taken to stay as it is. A rate is that of the most reactive site that was found, however scarce, so a face with few such sites can seem as reactive as one with many. Steps, grain boundaries, dirt, later reactions, the precursor's decomposition in the gas and the growth of nuclei are left out, so a ratio of first steps' rates isn't a film's selectivity. This method's transition states missed our check against measurements: r²SCAN+rVV10 put 18 of 19, mostly of small molecules on silicon and metals, lower against the gas than experiments do, and was off by 0.38 eV on average (76% of their mean size, or 3.7 decades in a rate at 250 °C), and rev-vdW-DF2 by 0.30 eV (59%). A second check judged r²SCAN+rVV10's mean errors by pass marks that we fixed beforehand. Its measurements are mostly of small molecules, and its desorptions mostly of weakly bound ones, near 200 K. The 55 free-energy barriers to desorption from metals were 22% off, mostly too high, which passes, but is no better than guessing one value for all (rev-vdW-DF2 was 30% off, mostly too low, and misses). Without Au and Ag r²SCAN+rVV10's error is 32%, which would miss. The 31 on bare oxides and graphite were 18% off, which passes (rev-vdW-DF2 was 29% off, and misses). The 20 prefactors of desorption were 1.5 decades off, mostly too high, which only just passes, but is no better than guessing one value for all. The 16 free-energy barriers to a first reaction on metals were 26% off, mostly too low, which misses (rev-vdW-DF2 was 26% off, mostly too low, and misses). The 14 free-energy barriers to a layer's decomposition on metals were 51% off, mostly too high, which misses, and is no better than guessing one value for all (rev-vdW-DF2 was 50% off, and misses). The worst was four times too high, in a perfect layer that left its fragments no free site, and 3 more layers gave no value. The 10 chances that a precursor reacts at a collision were 4.2 decades off, too high in 8, which misses, and is no better than guessing one value for all (rev-vdW-DF2 was 4.0 decades off, too high in 8, and misses). About half of those references are our estimates from the dose that saturates a face, whereas the calculation is for its best site. The 12 chances that H₂ or CH₄ reacts at a collision with a metal were 1.6 decades off, too high in 12, which passes (rev-vdW-DF2 was 1.0 decades off, too high in 10, and passes). The 43 full layers' densities were 27% off, which misses. On metals the outcome was right for 42 of 43 molecules that react on heating, and 18 of 27 that leave whole, which misses. Another 5 of its slowest cases hadn't ended. No rate was checked for a precursor of Mo, Ru or Hf, on a native oxide, or for any precursor on a layer. The SiO₂ slab isn't in its lowest form. The values here count from the slab as it was prepared, unless they say otherwise.", "definitions": "Energies are electronic ones, in eV, with no zero-point term. A binding energy, a top and a reaction energy count from the surface and the molecule apart, and are negative where they lie lower. A reaction's top is its highest saddle, or what stands in for one, and its products may lie higher still. Its barrier is that top above the whole molecule's bound state, as it's given. No barrier was searched between that state and the gas or a path's start, so the desorption barrier is taken as the binding's size. A reaction's values are those of the site where its path was followed, and its product may lie lower at another. A table of the fastest reaction's rates takes each method's own fastest at each temperature. But on a layer each reaction's way in from the gas was followed too, and gives the top where it's the harder step. A layer's loss counts from the intact layer, with any co-reactant apart. It's that of one of the better-held molecules, so a weaker one may go sooner, and the last ones later. A method that has no value for it is given r²SCAN+rVV10's in the fates. Those and the uptakes are a freshly dosed layer's, before any co-reactant. A star marks what is bound to the surface, and ·H a molecule or ligand that has taken up a hydrogen.", "rates": {"about": "Rates are by transition-state theory, from each named method's energies on r²SCAN+rVV10's structures, with a value for each temperature. The spread is the range of the methods' logarithms. rev-vdW-DF2 and optB88-vdW are close kin, so their agreement shows little. Gases are ideal, with their translation, rigid rotation, symmetry number and spin. Calculated vibrations are r²SCAN+rVV10's harmonic ones, of the whole molecule and of the surface's light atoms that it engages. A small imaginary one counts as real, and any under 50 cm⁻¹ is raised to that. Vibrations from the clean face are r²SCAN+rVV10's harmonic ones for the same sort of state without the inhibitor, so they leave out any entropy that crowding takes. Estimated vibrations come from a rule of ours, which turns a gas's rigid motions into soft vibrations and is fitted to calculated ones, so their prefactors are only typical ones. On 919 calculated states, most of them outside that fit, it misses the free energy's thermal part by 12% on average (about 13-fold in a rate at 280 °C), and by far more with bulky ligands, so it's shifted to match a like calculated state where there is one. Every site is taken to cover 0.2 nm², to match the calculated one, to ignore its neighbours and to trap each molecule that strikes it while it's empty. Desorption follows from that by detailed balance. “At once” marks a constant over kT/h, about 10¹³ s⁻¹, where this theory fails and no spread is given. A reaction's rate is how fast an unreacted site is converted for good, if that were its only reaction. A product can fall back until its by-product leaves, or until a further step uses it up, which is assumed to take a second. Only the time that a site spends unreacted is counted, so a rate can exceed that step's. A layer's group that leaves as a molecule counts as lost only once it's in the gas. An H atom that splits off an arriving molecule on a metal is assumed not to return. The rate includes the wait for a molecule, so it can't exceed the collisions, and methods that all reach that limit may still differ on the barrier. Tunnelling, other conformers and a weakly bound molecule's free gliding are left out, so the spread isn't the whole error. These are single steps on an ideal face, and not rates of growth.", "celsius": [150, 250, 350], "pressures_Pa": {"precursor": 10, "inhibitor": 100, "co-reactant": 100}}, "surfaces": {"Cu(111)": {"is": "bare Cu(111)", "work_function_eV": {"r²SCAN+rVV10": 4.93}}, "SiO₂": {"is": "amorphous SiO₂ with 4.1 OH per nm²", "note": "This is one patch of 1.5 nm² of one glass, whose sites differ from each other and from other patches'. It has strained small rings, and hollows about 5 Å deep.", "its_form_here": "These are the values of another form of the surface, 0.02 eV below the prepared one in r²SCAN+rVV10, to which it relaxed once a molecule was taken off.", "slab's_band_edges_from_the_vacuum_eV": {"r²SCAN+rVV10": {"highest_filled": -7.92, "lowest_empty": -1.74}, "HSE06-D3(BJ)": {"highest_filled": -8.86, "lowest_empty": -1.55}}}}, "precursor_on_the_clean_surfaces": {"Cu(111)": {"cell": "0.88 nm², 64 atoms before the gas, 4×4 k-points and 510 eV", "whole_molecule": {"held_by": "7 bonds between its Hf and the face's Cu and 8 bonds between its I and the face's Cu", "shortest_distances_Å": {"its Hf to the face's Cu": 2.39, "its I to the face's Cu": 2.74}, "its_most_stretched_bond": "Hf–I, by 10%", "bader_charge_of_the_bound_molecule_e": -0.05, "binding_energy_eV": {"r²SCAN+rVV10": -2.83, "rev-vdW-DF2": -2.14, "optB88-vdW": -2.1, "spread": "0.73 eV (26%)"}, "vibrations": "calculated", "desorption": {"log10_prefactor_per_second_at_250_C": 17.4, "log10_rate_constant_per_second": {"r²SCAN+rVV10": [-15.0, -8.8, -4.6], "rev-vdW-DF2": [-6.8, -2.1, 1.0], "optB88-vdW": [-6.3, -1.8, 1.3], "spread": [8.7, 7.0, 5.9]}}}, "fastest_reaction_by_r²SCAN+rVV10_at_250_C": {"equation": "HfI₄ → HfI₃* + I*", "doubts": ["Some of these results are doubtful; see the notes after them."], "sort": "scission of its Hf–I bond", "lengths_at_its_top_Å": {"Hf–I, parting": 3.89}, "bader_charge_of_the_gas's_atoms_at_its_end_e": 0.03, "reaction_energy_eV": {"r²SCAN+rVV10": -2.74, "rev-vdW-DF2": -2.12, "optB88-vdW": -2.14, "spread": "0.62 eV (23%)"}, "vibrations": "calculated", "log10_prefactor_per_second_at_250_C": 12.3, "notes_on_the_results": {"doubts": ["By r²SCAN+rVV10 at 250 °C its product mostly falls back, so its rate rests on the assumed further step, and would be higher if that is quicker, as when its parts move apart on the metal or one of them desorbs."]}}}, "SiO₂": {"cell": "1.45 nm², 101 atoms before the gas, 1×1 k-points and 540 eV", "whole_molecule": {"held_by": "2 bonds between its Hf and the face's O and 1 hydrogen bond between its I and the face's H", "shortest_distances_Å": {"its Hf to the face's O": 2.27, "its I to the face's H": 2.64}, "its_most_stretched_bond": "Hf–I, by 6%", "bader_charge_of_the_bound_molecule_e": -0.02, "binding_energy_eV": {"r²SCAN+rVV10": -1.35, "rev-vdW-DF2": -1.09, "optB88-vdW": -1.35, "HSE06-D3(BJ)": -1.64, "ωB97M-V": -1.52, "spread": "0.55 eV (41%)"}, "vibrations": "calculated", "desorption": {"log10_prefactor_per_second_at_250_C": 18.6, "log10_rate_constant_per_second": {"r²SCAN+rVV10": [3.4, 6.3, 8.3], "rev-vdW-DF2": [6.5, 8.8, 10.4], "optB88-vdW": [3.4, 6.3, 8.3], "HSE06-D3(BJ)": [0.0, 3.5, 5.9], "ωB97M-V": [1.4, 4.7, 6.9], "spread": [6.5, 5.3, 4.5]}}}, "fastest_reaction_by_r²SCAN+rVV10_at_250_C": {"equation": "O–H* + HfI₄ → O–HfI₃* + HI", "sort": "exchange of its I with the face's O–H", "lengths_at_its_top_Å": {"O–H, parting": 1.35, "H–I, forming": 1.8, "Hf–O, forming": 2.02}, "reaction_energy_with_the_by_product_in_the_gas_eV": {"r²SCAN+rVV10": -0.58, "rev-vdW-DF2": -0.41, "optB88-vdW": -0.64, "HSE06-D3(BJ)": -0.67, "ωB97M-V": -0.8, "spread": "0.39 eV (67%)"}, "the_same_with_the_product_settled_to_a_lower_form_which_the_rates_do_not_use_eV": {"r²SCAN+rVV10": -0.7, "rev-vdW-DF2": -0.58, "optB88-vdW": -0.75, "HSE06-D3(BJ)": -0.79, "ωB97M-V": -0.87, "spread": "0.29 eV (41%)"}, "desorption_barrier_of_the_by_product_eV": {"r²SCAN+rVV10": 0.32, "rev-vdW-DF2": 0.29, "optB88-vdW": 0.37, "HSE06-D3(BJ)": 0.41, "ωB97M-V": 0.3, "spread": "0.12 eV (38%)"}, "vibrations": "calculated", "log10_prefactor_per_second_at_250_C": 13.8}}}, "inhibitor_on_the_clean_surfaces": {"Cu(111)": {"cell": "0.88 nm², 64 atoms before the gas, 4×4 k-points and 510 eV", "whole_molecule": {"held_by": "1 bond between its S and the face's Cu", "shortest_distances_Å": {"its S to the face's Cu": 2.34}, "bader_charge_of_the_bound_molecule_e": 0.05, "binding_energy_eV": {"r²SCAN+rVV10": -1.14, "rev-vdW-DF2": -0.9, "optB88-vdW": -1.0, "spread": "0.24 eV (21%)"}, "vibrations": "calculated", "desorption": {"log10_prefactor_per_second_at_250_C": 17.3, "log10_rate_constant_per_second": {"r²SCAN+rVV10": [4.6, 7.0, 8.7], "rev-vdW-DF2": [7.4, 9.3, 10.6], "optB88-vdW": [6.3, 8.4, 9.9], "spread": [2.8, 2.3, 1.9]}}}, "fastest_reaction_by_r²SCAN+rVV10_at_250_C": {"equation": "BuSH → SBu* + H*, by S–H scission", "doubts": ["Some of these results are doubtful; see the notes after them."], "sort": "scission of its S–H bond", "lengths_at_its_top_Å": {"S–H, parting": 1.67}, "bader_charge_of_the_gas's_atoms_at_its_end_e": -0.68, "vibrations": "calculated", "log10_prefactor_per_second_at_250_C": 13.1, "notes_on_the_results": {"doubts": ["Its reaction energy is that of a lower form of the product, to which no way was calculated."]}}, "other_reactions": [{"equation": "BuSH → SH* + C₄H₉*", "doubts": ["Some of these results are doubtful; see the notes after them."], "notes_on_the_results": {"doubts": ["At 250 °C its product mostly falls back.", "Its reaction energy is that of a lower form of the product, to which no way was calculated."]}}]}, "SiO₂": {"cell": "1.45 nm², 101 atoms before the gas, 1×1 k-points and 540 eV", "whole_molecule": {"held_by": "2 hydrogen bonds between its S and the face's H", "shortest_distances_Å": {"its S to the face's H": 2.17}, "bader_charge_of_the_bound_molecule_e": 0.09, "binding_energy_eV": {"r²SCAN+rVV10": -0.94, "rev-vdW-DF2": -0.9, "optB88-vdW": -1.14, "HSE06-D3(BJ)": -1.03, "ωB97M-V": -0.94, "spread": "0.24 eV (26%)"}, "vibrations": "calculated", "desorption": {"log10_prefactor_per_second_at_250_C": 17.4, "log10_rate_constant_per_second": {"r²SCAN+rVV10": [7.6, 9.5, 10.8], "rev-vdW-DF2": [8.1, 9.9, 11.1], "optB88-vdW": [5.2, 7.5, 9.1], "HSE06-D3(BJ)": [6.5, 8.6, 10.0], "ωB97M-V": [7.6, 9.5, 10.8], "spread": [2.9, 2.4, 2.0]}}}, "fastest_reaction_by_r²SCAN+rVV10_at_250_C": {"equation": "OH* + BuSH → SBu* + H₂O", "sort": "condensation of its S–H with the face's O–H group", "lengths_at_its_top_Å": {"S–H, parting": 1.68, "Si–O, parting": 1.74, "H–O, forming": 1.16, "Si–S, forming": 2.47}, "desorption_barrier_of_the_by_product_eV": {"r²SCAN+rVV10": 0.2, "rev-vdW-DF2": 0.06, "optB88-vdW": 0.13, "HSE06-D3(BJ)": 0.06, "ωB97M-V": 0.17, "spread": "0.14 eV (70%)"}, "vibrations": "calculated", "log10_prefactor_per_second_at_250_C": 11.9}, "other_reactions": [{"equation": "BuSH → SBu* + H*, by S–H scission, opening one of the face's Si–O bonds", "notes_on_the_results": {"doubts": ["At 250 °C its product mostly falls back.", "A path with a saddle 0.12 eV lower was passed over, for its poorer product or its other stages."]}}]}}, "inhibitor_layers": {"Cu(111)": {"form": "a layer of C₄H₉S from BuSH, held by S–Cu bonds (BuSH → C₄H₉S* + ½ H₂)", "molecules_in_the_cell": 9, "molecules_per_nm2": 6.1, "height_Å": 7.9, "bonds_to_the_face": {"S–Cu": {"for_each_molecule": 3.0, "mean_Å": 2.31}}, "share_of_the_face_hidden_from_above": 0.97, "widest_opening_from_above_Å": 0.4, "widest_opening_with_one_missing_Å": 2.2, "energy_of_adding_the_first_eV": {"r²SCAN+rVV10": -1.59, "rev-vdW-DF2": -1.2, "optB88-vdW": -1.23, "spread": "0.39 eV (25%)"}, "loss_by_heat": {"equation": "C₄H₉S* → C₄H₉* + S*", "doubts": ["Some of these results are doubtful; see the notes after them."], "reaction_energy_eV": {"r²SCAN+rVV10": 1.39, "rev-vdW-DF2": 1.29, "optB88-vdW": 1.25, "spread": "0.14 eV (10%)"}, "vibrations": "calculated and estimated", "log10_rate_of_crossing_its_top_per_molecule_per_second": {"r²SCAN+rVV10": [-5.1, -1.6, 0.7], "rev-vdW-DF2": [-3.7, -0.5, 1.7], "optB88-vdW": [-3.4, -0.3, 1.9], "spread": [1.7, 1.3, 1.2]}, "notes_on_the_results": {"doubts": ["By r²SCAN+rVV10 at 250 °C its product mostly falls back, so its rate of crossing is an upper limit on its decomposing by this path.", "In C₄H₉S* → C₄H₉* + S* nothing was followed to the gas. Its products lie where the path ended, which may be far above their lowest places. So the molecule may decompose nearly as fast as it crosses that top."]}}, "loss_by_H₂O": {"equation": "C₄H₉S* + H₂O → BuSH + OH*", "doubts": ["Some of these results are doubtful; see the notes after them."], "reaction_energy_with_the_by_product_in_the_gas_eV": {"r²SCAN+rVV10": 1.75, "rev-vdW-DF2": 1.65, "optB88-vdW": 1.76, "spread": "0.11 eV (6%)"}, "the_same_with_the_product_settled_to_a_lower_form_which_the_rates_do_not_use_eV": {"r²SCAN+rVV10": 1.51, "rev-vdW-DF2": 1.42, "optB88-vdW": 1.52, "spread": "0.10 eV (7%)"}, "vibrations": "calculated", "notes_on_the_results": {"doubts": ["A stretch of its way has no located saddle, and a higher one may lie there.", "This is of H₂O's binding. No bound state of the whole molecule was found."]}}}, "SiO₂": {"form": "a layer of C₄H₉S from BuSH, held by S–Si bonds, in place of some of the face's OH (BuSH + OH* → C₄H₉S* + H₂O)", "molecules_in_the_cell": 5, "molecules_per_nm2": 3.4, "height_Å": 3.5, "bonds_to_the_face": {"S–Si": {"for_each_molecule": 1.0, "mean_Å": 2.11}}, "share_of_the_face_hidden_from_above": 0.94, "widest_opening_from_above_Å": 1.6, "widest_opening_with_one_missing_Å": 2.4, "face's_protons_left_in_the_cell": {"O–H": 1}, "energy_of_adding_the_first_eV": {"r²SCAN+rVV10": 0.24, "rev-vdW-DF2": 0.19, "optB88-vdW": 0.06, "HSE06-D3(BJ)": 0.06, "ωB97M-V": 0.2, "spread": "0.18 eV (75%)"}, "notes_on_the_results": {"doubts": ["By r²SCAN+rVV10 this form wouldn't be taken up in 100 s at 100 Pa and then stay for a second, between 100 and 300 °C, so the layer may not form.", "At 200 °C, with the inhibitor at 100 Pa and what it gives off at 0.1 Pa, this layer's free energy is about 1.7 eV a cell above that of the clean face, by r²SCAN+rVV10 and a lone molecule's thermal terms. So it would fill only with more of the inhibitor, or less of that gas."]}}}, "precursor_on_a_full_layer": {"Cu(111)": {"note": "These take the layer as given, though r²SCAN+rVV10 doesn't show it to stay at 350 °C.", "cell": "1.48 nm², with 234 atoms in the slab and its layer, 2×2 k-points and a cutoff of 510 eV", "whole_molecule": {"held_by": "no bond or hydrogen bond, going by distances", "shortest_distances_Å": {"its Hf to an inhibitor's H": 3.4}, "height_of_its_Hf_above_the_undisturbed_layer's_highest_heavy_atom_Å": 4.2, "bader_charge_of_the_bound_molecule_e": -0.04, "binding_energy_eV": {"r²SCAN+rVV10": -0.39, "rev-vdW-DF2": -0.38, "optB88-vdW": -0.58, "spread": "0.20 eV (51%)"}, "vibrations": "estimated", "desorption": {"log10_rate_constant_per_second": {"r²SCAN+rVV10": ["at once", "at once", "at once"], "rev-vdW-DF2": ["at once", "at once", "at once"], "optB88-vdW": [12.3, "at once", "at once"]}}}, "fastest_reaction_by_r²SCAN+rVV10_at_250_C": {"equation": "HfI₄ → HfI₃* + I*", "doubts": ["Its way in between the inhibitors wasn't followed all the way from the gas, and may have a higher point.", "Some of these results are doubtful; see the notes after them."], "sort": "scission of its Hf–I bond", "lengths_at_its_top_Å": {"Hf–I, parting": 3.54}, "vibrations": "from the clean face and estimated", "log10_prefactor_per_second_at_250_C": 12.7, "notes_on_the_results": {"doubts": ["Its saddle wasn't followed down to the reactants and the products.", "Its product is a neutral HfC₄H₉SI₃ with no bond to the face or the layer, which could desorb. That wasn't calculated, so its rate isn't that of anything's staying, and leaves out any escape before that product falls back.", "The search moved inhibitors by up to 3.7 Å across the face, and the energies include that. No barrier to those moves was calculated, so the layer may block more than this shows.", "Other bonds changed too, or an inhibitor was pushed up, and the energies include that."]}}}, "SiO₂": "It wasn't calculated, since this layer isn't shown to stay at any of these temperatures, by any of the methods."}, "precursor_on_a_layer_with_one_molecule_missing": {"Cu(111)": {"note": "These take the layer as given, though r²SCAN+rVV10 doesn't show it to stay at 350 °C.", "cell": "1.48 nm², with 220 atoms in the slab and its layer, 2×2 k-points and a cutoff of 510 eV", "whole_molecule": {"held_by": "no bond or hydrogen bond, going by distances", "shortest_distances_Å": {"its I to an inhibitor's H": 3.13}, "height_of_its_Hf_above_the_undisturbed_layer's_highest_heavy_atom_Å": 2.0, "bader_charge_of_the_bound_molecule_e": 0.0, "binding_energy_eV": {"r²SCAN+rVV10": -0.66, "rev-vdW-DF2": -0.56, "optB88-vdW": -0.83, "spread": "0.27 eV (41%)"}, "vibrations": "estimated", "desorption": {"log10_prefactor_per_second_at_250_C": 17.8, "log10_rate_constant_per_second": {"r²SCAN+rVV10": [11.3, 12.6, "at once"], "rev-vdW-DF2": [12.5, "at once", "at once"], "optB88-vdW": [9.3, 10.9, 12.0], "spread": [3.2, null, null]}}}}, "SiO₂": "It wasn't calculated, since this layer isn't shown to stay at any of these temperatures, by any of the methods."}, "comparison": {"about": "These are calculated steps on ideal slabs, and no forecast of whether or where a film grows, even where the methods agree. A rule that we built on such steps called 22 of 50 published cases of selective deposition rightly (44%), where always saying “no selectivity” gets 25. What follows comes from the same states as the rates above. The precursor's uptake is how often an empty site gains it for at least a second. Where the bound molecule stays that long, every collision is assumed to count, less any that a calculated saddle before that state turns back. Otherwise it's the collisions times the chance of its likeliest reaction that leaves its central atom there. It has a range where a product can fall back or carry that atom off, or where the whole molecule, if it ignored its neighbours, would fill most sites but leaves within a second, as the further step that uses that state up takes a second or no time. Where r²SCAN+rVV10 has a by-product leave within that second, its calculated exit is the further step, and gives no range. By our own criterion the inhibitor stays where a lone molecule takes the layer's form within 100 s at 100 Pa, and then can't return to the gas within a second. A form that loses an H to a metal, or an acidic one to a bare metallic nitride's N or a metal's adsorbed O (whose hop to the metal is assumed), stays instead unless it's over 0.2 eV uphill in free energy, with that H adsorbed or gone as H₂ at 0.1 Pa, and always where we lack the H's energy. The layer is then taken to be complete, unless heat removes one of its molecules, or takes one over the top of a scission on a metal (other than a β hydrogen's), within a second, which may only thin it, and the precursor then has no rate. Nor has it where a form that wouldn't last crosses such a top, or loses one of two fragments other than H, sooner than it returns to the gas. Otherwise, where no form stays the surface is taken to be clean, though a few molecules may still break there, and where only another form does, whose layer wasn't calculated, the precursor has no rate. A layer is full by our own cut-off on what a further molecule gains, and a missing molecule's site is as it was before the inhibitor came. Further bonds, cross-links and reactions of a molecule's leftover ligands are left out, and only a few sorts of loss were searched. A form that has given off a by-product is assumed not to return, though on a hydroxylated oxide it might, by taking a neighbouring OH's proton.", "the_inhibitor's_fate": {"Cu(111)": {"r²SCAN+rVV10": ["stays", "stays", "may decompose"], "rev-vdW-DF2": ["stays", "stays", "may decompose"], "optB88-vdW": ["stays", "stays", "thins or decomposes"]}, "SiO₂": {"r²SCAN+rVV10": ["reacts too slowly to stay", "reacts too slowly to stay", "reacts too slowly to stay"], "rev-vdW-DF2": ["reacts too slowly to stay", "reacts too slowly to stay", "reacts too slowly to stay"], "optB88-vdW": ["reacts too slowly to stay", "reacts too slowly to stay", "reacts too slowly to stay"], "HSE06-D3(BJ)": ["reacts too slowly to stay", "reacts too slowly to stay", "reacts too slowly to stay"], "ωB97M-V": ["reacts too slowly to stay", "reacts too slowly to stay", "reacts too slowly to stay"]}}, "log10_of_the_precursor's_uptake_on_Cu(111)_over_that_on_SiO₂": {"without the inhibitor": {"r²SCAN+rVV10": [0.0, 0.0, 0.0], "rev-vdW-DF2": [0.0, 0.0, -0.8], "optB88-vdW": [0.0, 0.0, -0.8], "spread": [0.0, 0.0, 0.8]}}, "at_250_C": {"the inhibitor": "By r²SCAN+rVV10, on Cu(111) the inhibitor stays, and on SiO₂ it reacts too slowly to stay. On Cu(111) heat breaks up a better-held molecule of the layer in very roughly 10^2 s (C₄H₉S* → C₄H₉* + S*, +1.4 eV), though its fragments lie so high, where its path ended, that they would nearly always rejoin. What that leaves can differ from the calculated gap.", "without the inhibitor": "By r²SCAN+rVV10, on Cu(111) the precursor binds by 2.8 eV and stays, and is assumed to be taken up at every collision, which is an upper limit, as any barrier on its way in is left out. On SiO₂ the precursor is taken up by reacting (O–H* + HfI₄ → O–HfI₃* + HI), at about 10^4 s⁻¹. Its calculated uptake is within tenfold on the two by all 3 methods. It's over 1 s⁻¹ on both by all 3 methods."}}, "run_times": {"about": "Measured hours of all the calculations that this pair draws on, most of which other records share. A card is a GPU.", "programs": ["dft", "dft", "PET-MAD-S 1.6.0", "dft-python", "simple-dftd3 1.7"], "r²SCAN+rVV10": {"core_hours": 1289.98}, "rev-vdW-DF2": {"core_hours": 257.69}, "optB88-vdW": {"core_hours": 240.96}, "HSE06-D3(BJ)": {"core_hours": 0.99, "card_hours": 0.12}, "ωB97M-V": {"core_hours": 7.2, "card_hours": 0.21}, "searches, and other runs": {"core_hours": 795.79, "card_hours": 0.23}}}